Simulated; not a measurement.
{"formula": "BaSi7P10", "space_group": "P1", "property": "electric field gradients and quadrupole couplings", "method": {"name": "r²SCAN", "program": "dft", "known_error": "In our tests on 74 crystals, 83 quadrupole couplings of various elements lay typically 10% from the measured ones, and within 25% four times in five, though small ones can be far off."}, "notes": ["The gradients are for atoms at rest. Vzz is the tensor's principal value of largest size. A coupling is the size of eQVzz/h, for the isotope's tabulated quadrupole moment Q (Stone, IAEA, INDC(NDS)-0833, 2021). A site's number counts its element's sites in the structure's order."], "caution": "Some of these results are doubtful; see the notes after them.", "values": {"sites": {"Ba": {"Vzz_1e21_V_per_m2": -4.6, "asymmetry": 0.76, "Vzz_axis": "at 23° to its shortest bond (to P)", "isotope": "137Ba", "quadrupole_coupling_size_MHz": 26.3, "highest_NQR_line_MHz": 14.3}, "Si1": {"Vzz_1e21_V_per_m2": 0.4, "asymmetry": 0.98}, "Si2": {"Vzz_1e21_V_per_m2": -2.57, "asymmetry": 0.27}, "Si3": {"Vzz_1e21_V_per_m2": -2.62, "asymmetry": 0.39}, "Si4": {"Vzz_1e21_V_per_m2": -0.67, "asymmetry": 0.88}, "Si5": {"Vzz_1e21_V_per_m2": -2.57, "asymmetry": 0.39}, "Si6": {"Vzz_1e21_V_per_m2": -2.5, "asymmetry": 0.51}, "Si7": {"Vzz_1e21_V_per_m2": 0.27, "asymmetry": 1.0}, "P1": {"Vzz_1e21_V_per_m2": -6.9, "asymmetry": 0.17}, "P2": {"Vzz_1e21_V_per_m2": -5.86, "asymmetry": 0.18}, "P3": {"Vzz_1e21_V_per_m2": -6.45, "asymmetry": 0.3}, "P4": {"Vzz_1e21_V_per_m2": -5.51, "asymmetry": 0.17}, "P5": {"Vzz_1e21_V_per_m2": -7.48, "asymmetry": 0.53}, "P6": {"Vzz_1e21_V_per_m2": -7.24, "asymmetry": 0.69}, "P7": {"Vzz_1e21_V_per_m2": -6.24, "asymmetry": 0.12}, "P8": {"Vzz_1e21_V_per_m2": -6.21, "asymmetry": 0.17}, "P9": {"Vzz_1e21_V_per_m2": -6.73, "asymmetry": 0.11}, "P10": {"Vzz_1e21_V_per_m2": -6.53, "asymmetry": 0.05}}}, "structure": {"cell": {"a": 6.217, "b": 8.159, "c": 8.205, "alpha": 106.81, "beta": 98.77, "gamma": 105.33}, "sites": [["Ba", "1a", -0.0025, 0.0012, 0.0006], ["Si", "1a", 0.0407, 0.825, 0.4482], ["Si", "1a", 0.2354, 0.586, 0.0877], ["Si", "1a", 0.4146, 0.2988, 0.7393], ["Si", "1a", 0.486, 0.6426, 0.5235], ["Si", "1a", 0.5692, 0.0114, 0.3635], ["Si", "1a", 0.665, 0.3833, 0.1721], ["Si", "1a", 0.9462, 0.4647, 0.6196], ["P", "1a", 0.1007, 0.3567, 0.818], ["P", "1a", 0.2089, 0.7265, 0.6458], ["P", "1a", 0.2783, 0.0919, 0.4573], ["P", "1a", 0.3527, 0.4328, 0.2534], ["P", "1a", 0.4492, 0.8454, 0.0838], ["P", "1a", 0.543, 0.1677, 0.9135], ["P", "1a", 0.6659, 0.5542, 0.7262], ["P", "1a", 0.7555, 0.9069, 0.5577], ["P", "1a", 0.8351, 0.2551, 0.3487], ["P", "1a", 0.9176, 0.6392, 0.1659]], "relaxed_in": "r²SCAN", "starting_structure": "a calculated one from the Open Quantum Materials Database"}, "ground_state": {"method": "r²SCAN", "program": "dft", "energy_above_hull_meV_per_atom": 0, "magnetic_order": "none"}, "notes_on_the_results": {"notes": ["Where the asymmetry is near 1, Vzz's sign and axis say little.", "The remaining notes are on the crystal's structure and ground state.", "At its size, the gap in r²SCAN is typically 20 to 40% too narrow, by our tests, and can be under half the real one."]}, "run_times": {"this_property": ["r²SCAN single point with electric field gradients (18 atoms, 120 k-points): 20 s on 16 vCPUs (Intel Xeon)."]}}